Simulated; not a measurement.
{"formula": "Zr5Ru3", "space_group": "P4/mmm", "property": "electric field gradients and quadrupole couplings", "method": {"name": "r²SCAN", "program": "dft", "known_error": "In our tests on 74 crystals, 83 quadrupole couplings of various elements lay typically 10% from the measured ones, and within 25% four times in five, though small ones can be far off."}, "notes": ["The gradients are for atoms at rest. Vzz is the tensor's principal value of largest size. A coupling is the size of eQVzz/h, for the isotope's tabulated quadrupole moment Q (Stone, IAEA, INDC(NDS)-0833, 2021). A site's number counts its element's sites in the structure's order."], "caution": "Some of these results are doubtful; see the notes after them.", "values": {"sites": {"Zr1": {"Vzz_1e21_V_per_m2": -0.25, "asymmetry": 0.0, "isotope": "91Zr", "quadrupole_coupling_size_MHz": 1.07, "highest_NQR_line_MHz": 0.322}, "Zr2": {"Vzz_1e21_V_per_m2": 3.16, "asymmetry": 0.0, "isotope": "91Zr", "quadrupole_coupling_size_MHz": 13.4, "highest_NQR_line_MHz": 4.03}, "Zr3": {"Vzz_1e21_V_per_m2": 2.91, "asymmetry": 0.0, "isotope": "91Zr", "quadrupole_coupling_size_MHz": 12.4, "highest_NQR_line_MHz": 3.71}, "Ru1": {"Vzz_1e21_V_per_m2": -0.5, "asymmetry": 0.0, "Vzz_axis": "along c", "isotope": "101Ru", "quadrupole_coupling_size_MHz": 5.53, "highest_NQR_line_MHz": 1.66}, "Ru2": {"Vzz_1e21_V_per_m2": -0.76, "asymmetry": 0.0, "Vzz_axis": "along c", "isotope": "101Ru", "quadrupole_coupling_size_MHz": 8.47, "highest_NQR_line_MHz": 2.54}}}, "structure": {"cell": {"a": 3.278, "c": 13.846}, "sites": [["Zr", "1a", 0, 0, 0], ["Zr", "2g", 0, 0, 0.2339], ["Zr", "2h", 0.5, 0.5, 0.3832], ["Ru", "1b", 0, 0, 0.5], ["Ru", "2h", 0.5, 0.5, 0.1169]], "relaxed_in": "r²SCAN", "starting_structure": "a calculated one from the Alexandria database"}, "ground_state": {"method": "r²SCAN", "program": "dft", "energy_above_hull_meV_per_atom": 22, "magnetic_order": "none"}, "notes_on_the_results": {"notes": ["At Ru1, a coarser mesh of k-points changes the gradient by 18%.", "By Löwdin's projections, Ru1's d orbitals hold 7.44 electrons, and dxy + dx²−y² − (dxz + dyz)/2 − dz² is +0.02, with z along the axis of Vzz; Ru2's d orbitals hold 7.44 electrons, and dxy + dx²−y² − (dxz + dyz)/2 − dz² is +0.01, with z along the axis of Vzz. These counts move charge from anions to cations, so they compare only between sites with like neighbours, and to about 0.03 electron. A positive imbalance makes Vzz more positive, but uneven p orbitals, which aren't counted, often outweigh it.", "At Zr1, Zr2 and Zr3, a coarser mesh of k-points may change the gradient by up to a quarter, or by 0.04 × 10²¹ V/m² where it is small."]}, "run_times": {"this_property": ["r²SCAN single point with electric field gradients (8 atoms, 2,592 k-points): 15 s on 16 vCPUs (AMD EPYC).", "r²SCAN single point with electric field gradients (8 atoms, 1,200 k-points): 21 s on 4 vCPUs (AMD EPYC).", "r²SCAN single point (8 atoms, 576 k-points): 17 s on 4 vCPUs (AMD EPYC).", "Together these used 6.5 vCPU-minutes."]}}